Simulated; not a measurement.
{"formula": "LiTl3Pu2S6", "space_group": "C2/m", "property": "magnetic ordering temperature, exchange couplings and magnons", "method": {"name": "r²SCAN linear response, with a classical Monte Carlo", "program": "The DFT code and UppASD 6.0.2", "known_error": "Our tests had too few crystals with such spins to give its error."}, "notes": ["These values belong to the calculated collinear order, which may well not be the real one, and another order would have others.", "The spins are turned slightly, with all the electrons free to relax, and the energy is mapped on E = −Σ J e·e over pairs of unit vectors, so a positive J favours parallel spins.", "The response is on a k-mesh of 48 points, with 252 empty bands and a smearing of 0.05 eV.", "The Curie–Weiss temperature is much rougher than an ordering temperature, and can have the wrong sign where couplings compete.", "With the same couplings, quantum spins S would have mean-field and Curie–Weiss temperatures (S + 1)/S times as large as these classical ones.", "The remaining notes are on the crystal's structure and ground state.", "A partly filled 5f shell has several states in r²SCAN, and a calculation can end in one that is up to 0.1 eV per atom above the lowest, with another gap and another ranking of the magnetic orders.", "r²SCAN puts the filled 5f levels of plutonium too high and the empty ones too low, so the real gap may be much wider than r²SCAN's.", "r²SCAN+rVV10 can choose the wrong magnetic order, or give one to a crystal that really has none."], "caution": "Some of these results are doubtful; see the notes after them.", "structure": {"cell": {"a": 6.814, "b": 12.056, "c": 7.707, "beta": 107.36}, "sites": [["Li", "2a", 0, 0, 0], ["Tl", "2d", 0, 0.5, 0.5], ["Tl", "4h", 0, 0.1599, 0.5], ["Pu", "4g", 0, 0.3338, 0], ["S", "4i", 0.2764, 0, 0.808], ["S", "8j", 0.241, 0.1746, 0.203]], "relaxed_in": "r²SCAN+rVV10", "starting_structure": "a calculated one from the Alexandria database"}, "values": {"neel_temperature_K": null}, "ground_state": {"method": "r²SCAN+rVV10", "program": "dft", "energy_above_hull_meV_per_atom": 18, "magnetic_order": "antiferromagnetic"}, "notes_on_the_results": {"notes": ["Because of the f moments of Pu, none of the figures below is given as a value.", "In this calculation it is an insulator. Its spins are Pu 3.99 μB, with what they induce around them. Spin–orbit coupling is left out, and the functional describes the f moments of Pu badly, so what follows may be far from the truth.", "The chief couplings in meV, each with the first atom's number of such neighbours and how their spins lie: Pu–Pu +18.4 (2 at 3.96 Å, parallel), +0.47 (1 at 4.01 Å, opposed), +0.21 (4 at 6.92 Å, opposed), −0.22 (2 at 7.71 Å, parallel), −0.13 (2 at 7.71 Å, parallel).", "All of one atom's couplings add up to: Pu +36.4 meV. In such a sum each counts as positive where it favours this order. The model fades them out between 7 and 14 Å, and each sum is of the faded ones, though the chief couplings are given whole. In the model, parallel spins lie 0.28 meV per spin below this order, with the structure held.", "Cooled in UppASD, the model ends in another collinear order, 2.1 meV per spin below this order. That gain is 10.4% of the cooled state's energy. In that state the Pu–Pu pairs at 6.92 Å that are opposed in this order have a mean cosine of +1.00, and the Pu–Pu pairs at 7.71 Å that are parallel in this order have a mean cosine of −1.00.", "In a classical Monte Carlo (UppASD) the cooled state orders at 60 K, against 157 K in mean field. That state isn't the collinear order that was calculated. The Curie–Weiss temperature is +143 K for these classical spins.", "The remaining notes are on the crystal's structure and ground state.", "The ground state's moments on plutonium are the spins alone, without the orbital moments that spin–orbit coupling brings. The real moments on plutonium, and their order, may be quite different, or they may vanish."]}, "run_times": {"this_property": ["r²SCAN single point (24 atoms, 32 k-points, spin-polarised, light settings): 2.2 min on 16 vCPUs (Intel Xeon).", "r²SCAN single point with exchange couplings (24 atoms, 48 k-points, spin-polarised): 9.5 min on 32 vCPUs (Intel Xeon).", "UppASD, classical Heisenberg Monte Carlo temperature scan with the model's ground state (4 spins and 140 couplings per cell, supercells of some thousands of spins): 34 s on 16 vCPUs (AMD EPYC).", "Together these used 5.8 vCPU-hours."]}}